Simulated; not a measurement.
{"formula": "TiCoIr6", "space_group": "P4/mmm", "property": "Mössbauer parameters", "of": {"nucleus": "193Ir"}, "method": {"name": "r²SCAN", "program": "dft", "known_error": "These runs use the DFT code's usual PAW data, as the ground state did."}, "notes": ["The hyperfine field rests on the calculated magnetic order, leaves out its orbital and dipolar parts, which can be as large, and isn't given as a value. It has hardly been tested at this nucleus, and may be several times off.", "Spin–orbit coupling is left out, which can move the gradients at and beside Ir. In our tests it moved some heavy elements' by next to nothing, and Bi's in Bi₂Se₃ by over half.", "The gradients are those of the magnetic state, whose order, uneven filling of the orbitals or slight distortion can give a site a gradient or an asymmetry that the structure's symmetry forbids.", "The remaining notes are on the crystal's structure and ground state.", "r²SCAN puts the magnetic metals Cr, Fe and Co too low in energy beside many of their compounds, so one that has been made can seem unstable, most of all where that element is among its competing phases.", "r²SCAN can give a metal moments that are too large, or that the real one lacks, and can choose the wrong order."], "structure": {"cell": {"a": 5.401, "c": 3.825}, "sites": [["Ti", "1a", 0, 0, 0], ["Co", "1c", 0.5, 0.5, 0], ["Ir", "2f", 0, 0.5, 0], ["Ir", "4k", 0.2547, 0.2547, 0.5]], "relaxed_in": "r²SCAN", "starting_structure": "a calculated one from the Alexandria database"}, "values": {"sites": {"Ir1": {"isomer_shift_mm_per_s": 0.59, "quadrupole_splitting_mm_per_s": -1.4, "Vzz_1e21_V_per_m2": -8.92, "asymmetry": 0.31, "Vzz_axis": "along c", "contact_hyperfine_field_T": null}, "Ir2": {"isomer_shift_mm_per_s": 0.57, "quadrupole_splitting_mm_per_s": -0.85, "Vzz_1e21_V_per_m2": -5.36, "asymmetry": 0.44, "Vzz_axis": "at right angles to c", "contact_hyperfine_field_T": null}}, "mean_isomer_shift_mm_per_s": 0.58}, "ground_state": {"method": "r²SCAN", "program": "dft", "energy_above_hull_meV_per_atom": 53, "magnetic_order": "antiferromagnetic"}, "notes_on_the_results": {"notes": ["The parameters are for atoms at rest. Velocities are for the γ ray of 73 keV. The splitting has the sign of eQVzz, for the ground level's tabulated quadrupole moment Q of +751 mb (Stone, IAEA, INDC(NDS)-0833, 2021). A site's number counts its element's sites in the structure's order.", "At Ir1 the calculation gives a contact hyperfine field of zero.", "At Ir2 the calculation gives a contact hyperfine field of zero.", "By Löwdin's projections in the DFT code, Ir1's d orbitals hold 7.92 electrons, and dxy + dx²−y² − (dxz + dyz)/2 − dz² is +0.07, with z along the axis of Vzz; Ir2's d orbitals hold 7.93 electrons, and dxy + dx²−y² − (dxz + dyz)/2 − dz² is +0.09, with z along the axis of Vzz. These counts move charge from anions to cations, so they compare only between sites with like neighbours, and to about 0.03 electron. A positive imbalance makes Vzz more positive, but uneven p orbitals, which aren't counted, often outweigh it.", "The isomer shift is against Ir metal, from the density at the nucleus by a straight line that is fitted to the measured shifts of 7 sites. So few sites make the known error itself unsure, and five of them are complex ions, which we calculated in salts of our own choice."]}, "run_times": {"this_property": ["r²SCAN single point with electric field gradients (16 atoms, 864 k-points, spin-polarised): 2.8 min on 16 vCPUs (Intel Xeon).", "r²SCAN single point with electric field gradients on a coarser k-mesh as a check (16 atoms, 8×8×8 k-mesh, spin-polarised): 3.2 min on 4 vCPUs (Intel Xeon).", "r²SCAN single point (16 atoms, 8×8×8 k-mesh, spin-polarised): 31 s on 16 vCPUs (AMD EPYC).", "Together these used 66 vCPU-minutes."]}}